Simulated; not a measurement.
{"formula": "URuH5", "space_group": "Immm", "property": "Mössbauer parameters", "of": {"nucleus": "99Ru"}, "method": {"name": "r²SCAN", "program": "dft", "known_error": "In our tests its isomer shifts missed 11 measured ones by 0.06 mm/s on average, of a range of 1.9."}, "notes": ["The parameters are for atoms at rest. Velocities are for the γ ray of 89.4 keV. The coupling is eQVzz, for the excited level's tabulated quadrupole moment Q of +231 mb (Stone, IAEA, INDC(NDS)-0833, 2021).", "The hyperfine field rests on the calculated magnetic order, leaves out its orbital and dipolar parts, which can be as large, and isn't given as a value. In our tests on two oxides, with parallel spins, it was 0.9 and 2.9 times the measured one.", "The isomer shift is against Ru metal, from the density at the nucleus by a straight line that is fitted to the measured shifts of 11 sites. Four of those are complex ions, which we calculated in salts of our own choice. We haven't compared this nucleus's calculated couplings with measured ones.", "Spin–orbit coupling is left out, which can move the gradients at and beside U. In our tests it moved some heavy elements' by next to nothing, and Bi's in Bi₂Se₃ by over half.", "The gradients are those of the magnetic state, whose order, uneven filling of the orbitals or slight distortion can give a site a gradient or an asymmetry that the structure's symmetry forbids.", "The remaining notes are on the crystal's structure and ground state.", "A partly filled 5f shell has several states in r²SCAN, and a calculation can end in one that is up to 0.1 eV per atom above the lowest, with another gap and another ranking of the magnetic orders. In our tests, r²SCAN's volumes for metals with moments on uranium ran from 4% too small to 7% too large.", "DFT can miss strong correlation in the 5f bands of uranium, so the real states at the Fermi level may be quite different.", "r²SCAN can give a metal moments that are too large, or that the real one lacks, and can choose the wrong order."], "caution": "The crystal's structure or ground state is in some doubt; see the notes after the results.", "structure": {"cell": {"a": 3.811, "b": 4.73, "c": 6.759}, "sites": [["U", "2a", 0, 0, 0], ["Ru", "2c", 0.5, 0.5, 0], ["H", "2d", 0.5, 0, 0.5], ["H", "8l", 0, 0.263, 0.33]], "relaxed_in": "r²SCAN", "starting_structure": "a calculated one from the Alexandria database"}, "values": {"sites": {"Ru": {"isomer_shift_mm_per_s": -0.11, "quadrupole_coupling_mm_per_s": 1.36, "Vzz_1e21_V_per_m2": 17.5, "asymmetry": 0.16, "Vzz_axis": "along a", "contact_hyperfine_field_T": null}}}, "ground_state": {"method": "r²SCAN", "program": "dft", "energy_above_hull_meV_per_atom": 0, "magnetic_order": "antiferromagnetic"}, "notes_on_the_results": {"notes": ["At Ru the calculation gives a contact hyperfine field of size 2.5 T.", "By Löwdin's projections, Ru's d orbitals hold 7.37 electrons, and dxy + dx²−y² − (dxz + dyz)/2 − dz² is −0.07, with z along the axis of Vzz. These counts move charge from anions to cations, so they compare only between sites with like neighbours, and to about 0.03 electron. A positive imbalance makes Vzz more positive, but uneven p orbitals, which aren't counted, often outweigh it.", "The remaining notes are on the crystal's structure and ground state.", "The ground state's moments on uranium are the spins alone, without the orbital moments that spin–orbit coupling brings. The real moments on uranium, and their order, may be quite different, and in many such metals they vanish."]}, "run_times": {"this_property": ["r²SCAN single point with electric field gradients, 2 runs (14 atoms, spin-polarised): 36 s (1,512 k-points) and 39 s (720 k-points) on 16 vCPUs (Intel Xeon).", "r²SCAN single point (14 atoms, 768 k-points, spin-polarised): 22 s on 16 vCPUs (Intel Xeon).", "Together these used 26 vCPU-minutes."]}}